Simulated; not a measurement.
{"reaction": "Pt(hfac)2 → Pt(hfac) + hfac", "what": "Loss of hfac from bis(hexafluoroacetylacetonato)platinum as a radical, in the gas", "ligands": {"hfac": "hexafluoroacetylacetonato"}, "about": "Each species is calculated as one uncharged molecule in vacuum, in its lowest form found, whatever its form in a real solid, liquid or vapour. Molecules are chosen to fill series, and some have never been made.", "series": ["Loss of hfac from M(hfac)2 as a radical, in the gas", "Loss of X from PtX2 as a radical, in the gas"], "method": {"program": "The DFT code, in Gaussian basis sets, with all electrons and scalar relativity (X2C).", "structures": "Shapes, conformers and spins were searched with the learned potential OrbMol-v2. The lowest few of each spin were then relaxed in PBE0-D3(BJ), which also gave the harmonic vibrations. That used x2c-TZVPPall on C and H, and the energies' basis on other atoms.", "energies": "Single points on those structures, each with a search for lower electronic states, in x2c-TZVPPall (quadruple zeta from K on) with added diffuse functions, and with no counterpoise correction. Open shells are unrestricted, and so is a singlet where that lowers it. Each species has the spin that is lowest in ωB97M-V, which is the main method. ωB97M(2) is a double hybrid. Its second-order term can fail badly for a partly filled d shell, above all in the first row.", "thermal_terms": "An ideal gas at 1 bar, of rigid rotors with PBE0-D3(BJ)'s unscaled harmonic vibrations. The entropy of modes under about 100 cm⁻¹ is damped by Grimme's formula. Only one conformer counts, so entropies and free energies of floppy molecules are rough. All the methods share these terms, and the spin–orbit shift.", "charges_and_bond_orders": "Intrinsic charges and spin populations come from the DFT code's own form of intrinsic atomic orbitals, and bond orders are Wiberg–Mayer indices in similar orbitals.", "spin_orbit_coupling": "Its shift is that of self-consistent two-component PBE0, in a triple-zeta basis with spin–orbit core potentials on heavy atoms. A light degenerate radical has its first-order lowering instead, and a free F, Cl or Br atom has its hydride's shift plus that lowering (an atom's from the DFT code's built-in PBE atom)."}, "check_against_measurements": "This reaction counts as unchecked, as the check had too few cases like it. On 30 measured transition metals' bond enthalpies (nearly all to F, Cl or methyl, and none of them to Zr or Hf), ωB97M-V is off by a mean of 18 kJ/mol (4.8%), and passes the marks that were set beforehand.", "check_of_the_search": "Of 139 random reactions that were searched again, with 2.5 times the effort and other random starts, 0 of 263 species and 2 of 32 saddles came out over 4 kJ/mol lower. The largest fall in a barrier was 41 kJ/mol (13%). The reaction enthalpies moved by a mean of 0.1 kJ/mol (0.04%). That leaves out 1 whose repeat hadn't ended.", "products_less_reactants": {"enthalpy_at_298_K_kJ_per_mol": {"ωB97M-V": 460.6, "PBE0-D3(BJ)": 473.7, "r²SCAN-D4": 493.8, "ωB97M(2)": 491.7}, "agreement": "The 4 values agree on its sign. They span 33 kJ/mol, or 7% of ωB97M-V's.", "its_parts_kJ_per_mol": {"ωB97M-V electronic energy": 475.1, "spin–orbit shift": -0.3, "PBE0-D3(BJ) zero-point energy": -16.8, "heating to 298 K": 2.6}, "PBE0-D3(BJ)_entropy_at_298_K_J_per_mol_K": 256, "ωB97M-V_Gibbs_energy_at_1_bar_kJ_per_mol": {"298 K": 384, "500 K": 331, "700 K": 278}, "D3(BJ)_dispersion's_part_of_PBE0's_value_kJ_per_mol": 14.6}, "the_broken_bond_in_PBE0-D3(BJ)": {"ligand": "hfac", "binds": "by 2 of its 2 possible donor atoms", "distances_Å": {"Pt–O": [1.972, 1.972]}, "sum_of_those_bonds'_orders": 0.89, "ligand's_intrinsic_charge_e": -0.44, "ligand's_Bader_charge_e": -0.53, "electronic_energy_to_part_the_unrelaxed_fragments_kJ_per_mol": 536, "their_relaxation_afterwards_kJ_per_mol": {"the rest": -10, "the ligand": -37}}, "ceilings_on_the_rate": {"method": "A rough ceiling, as no path was searched: the equilibrium constant, times the rate at which the two products would rejoin if every collision of hard spheres 5 Å across did so, and at most kT/h. A barrier to rejoining, a change of spin or the need to line up makes the real rate lower, perhaps by powers of ten. It's the forward rate alone, in the high-pressure limit, so a small molecule at a reactor's pressure can be far slower, and a surface far faster. The rates aren't checked against measurements, and an error of 10 kJ/mol changes one 8-fold at 300 °C. The methods share their entropies, whose error can be tenfold too, and isn't in the spread.", "200 °C": {"log10_of_the_rate_per_s": {"ωB97M-V": -27.8, "PBE0-D3(BJ)": -29.2, "r²SCAN-D4": -31.5, "ωB97M(2)": -31.2}, "spread_across_methods_in_powers_of_ten": 3.7, "in_ωB97M-V": {"set_by": "the products' parting", "ΔH_kJ_per_mol": 460, "log10_of_the_prefactor_of_exp(−ΔH/RT)_per_s": 23.0}}, "300 °C": {"log10_of_the_rate_per_s": {"ωB97M-V": -18.9, "PBE0-D3(BJ)": -20.1, "r²SCAN-D4": -21.9, "ωB97M(2)": -21.7}, "spread_across_methods_in_powers_of_ten": 3.0, "in_ωB97M-V": {"set_by": "the products' parting", "ΔH_kJ_per_mol": 459, "log10_of_the_prefactor_of_exp(−ΔH/RT)_per_s": 22.9}}, "400 °C": {"log10_of_the_rate_per_s": {"ωB97M-V": -12.7, "PBE0-D3(BJ)": -13.7, "r²SCAN-D4": -15.2, "ωB97M(2)": -15.1}, "spread_across_methods_in_powers_of_ten": 2.6, "in_ωB97M-V": {"set_by": "the products' parting", "ΔH_kJ_per_mol": 458, "log10_of_the_prefactor_of_exp(−ΔH/RT)_per_s": 22.9}}}, "species": [{"species": "Pt(hfac)2", "name": "bis(hexafluoroacetylacetonato)platinum", "formula": "C10H2F12O4Pt", "spin": "singlet", "spins_tried": ["singlet", "triplet"], "starts_relaxed": {"by the learned potential": 38, "by DFT, until clearly higher": 6}, "in_PBE0-D3(BJ)": {"bonds_to_the_centre": [{"ligand": "hfac", "count": 2, "binds": "by 2 of its 2 possible donor atoms", "distances_Å": {"Pt–O": [1.972, 1.972]}, "sum_of_those_bonds'_orders": 0.89, "ligand's_intrinsic_charge_e": -0.44}], "angles_degrees": {"O–Pt–O": [85, 95, 180]}, "centre's_charge_e": {"intrinsic": 0.89, "Bader": 1.06}, "dipole_moment_D": 0.0, "highest_filled_level_eV": -7.6, "orbital_gap_eV": 4.24, "zero_point_energy_kJ_per_mol": 359.9, "entropy_at_298_K_J_per_mol_K": 696, "strongest_harmonic_infrared_bands_[cm⁻¹,km/mol]": [[1213, 974], [1243, 977], [1284, 896], [1520, 386], [1661, 550]], "atoms_Å": "Pt 0.000 0.000 0.000; F -3.656 1.560 2.353; C -3.922 1.099 1.134; F -4.841 1.891 0.583; F -4.443 -0.120 1.250; C -2.635 1.042 0.300; O -1.768 0.294 0.822; C -2.557 1.776 -0.877; C -1.435 1.786 -1.695; C -1.449 2.633 -2.974; F -0.478 3.542 -2.928; F -1.249 1.859 -4.036; F -2.606 3.272 -3.138; O -0.344 1.176 -1.545; H -3.409 2.366 -1.169; F 4.442 0.119 -1.255; C 3.922 -1.100 -1.133; F 4.842 -1.889 -0.581; F 3.655 -1.566 -2.350; C 2.636 -1.042 -0.299; O 1.769 -0.293 -0.821; C 2.557 -1.776 0.877; C 1.435 -1.786 1.695; C 1.448 -2.633 2.975; F 2.604 -3.276 3.137; F 0.474 -3.538 2.934; F 1.255 -1.855 4.037; O 0.343 -1.177 1.544; H 3.408 -2.367 1.169"}}, {"species": "Pt(hfac)", "name": "(hexafluoroacetylacetonato)platinum", "formula": "C5HF6O2Pt", "spin": "doublet", "⟨S²⟩_in_ωB97M-V": 0.76, "spins_tried": ["doublet", "quartet"], "starts_relaxed": {"by the learned potential": 30, "by DFT, until clearly higher": 4}, "in_PBE0-D3(BJ)": {"bonds_to_the_centre": [{"ligand": "hfac", "count": 1, "binds": "by 2 of its 2 possible donor atoms", "distances_Å": {"Pt–O": [2.016, 2.016]}, "sum_of_those_bonds'_orders": 0.98, "ligand's_intrinsic_charge_e": -0.53}], "angles_degrees": {"O–Pt–O": [101]}, "centre's_charge_e": {"intrinsic": 0.53, "Bader": 0.57}, "centre's_intrinsic_spin_population": 0.76, "dipole_moment_D": 1.57, "highest_filled_level_eV": -6.79, "orbital_gap_eV": 3.64, "zero_point_energy_kJ_per_mol": 176.0, "entropy_at_298_K_J_per_mol_K": 491, "strongest_harmonic_infrared_bands_[cm⁻¹,km/mol]": [[1201, 502], [1227, 288], [1239, 397], [1286, 368], [1500, 290]], "atoms_Å": "Pt 0.000 0.000 0.000; F -4.529 -0.029 1.047; C -4.127 0.880 0.160; F -4.091 2.066 0.767; F -5.042 0.942 -0.806; C -2.728 0.519 -0.367; O -1.880 0.460 0.564; C -2.572 0.316 -1.738; C -1.404 -0.014 -2.424; C -1.479 -0.184 -3.950; F -2.709 -0.002 -4.428; F -1.083 -1.409 -4.293; F -0.673 0.694 -4.546; O -0.234 -0.203 -1.992; H -3.460 0.428 -2.339"}}, {"species": "hfac", "name": "the neutral radical of the hexafluoroacetylacetonato ligand", "formula": "C5HF6O2", "smiles": "[O]C(=CC(=O)C(F)(F)F)C(F)(F)F", "spin": "doublet", "⟨S²⟩_in_ωB97M-V": 0.775}], "run_times": ["search over shapes, conformers and spins, with the learned potential OrbMol-v2, 3 runs (14 to 29 atoms): 67 to 308 s each on 4 vCPUs (AMD EPYC).", "PBE0-D3(BJ) relaxations and vibrations, in the DFT code (29 atoms): 2,045 s on 16 vCPUs (AMD EPYC).", "single points in four functionals, with PBE0's charges and bond orders, in the DFT code (29 atoms): 743 s on 16 vCPUs (AMD EPYC).", "PBE0-D3(BJ) relaxations and vibrations, in the DFT code, 2 runs (14 to 15 atoms): 222 to 2,906 s each on 8 vCPUs (AMD EPYC).", "single points in four functionals, with PBE0's charges and bond orders, in the DFT code, 2 runs (14 to 15 atoms): 73 to 717 s each on 8 vCPUs (AMD EPYC).", "PBE0 single points without and with spin–orbit coupling, in the DFT code (29 atoms): 77 s on 16 vCPUs (AMD EPYC).", "PBE0 single points without and with spin–orbit coupling, in the DFT code, 2 runs (14 to 15 atoms): 154 to 448 s each on 8 vCPUs (AMD EPYC, Intel Xeon).", "PBE0-D3(BJ) single points of the two unrelaxed fragments, in the DFT code (15 atoms): 48 s on 16 vCPUs (AMD EPYC)."]}